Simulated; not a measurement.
{"formula": "Cs3TeO4Cl", "space_group": "P-43m", "property": "spin–orbit splittings at the band edges", "method": {"name": "r²SCAN with spin–orbit coupling", "program": "dft", "known_error": "In our tests on 11 semiconductors with no atom heavier than tellurium, r²SCAN's split-off energies were typically 5% under the measured ones (in Carrier and Wei, arXiv:cond-mat/0403409), while its gaps are usually too narrow, and its spin splittings have had only one test against measurement (Sakano et al., arXiv:1205.3005)."}, "notes": ["The bands, and so the gap, were made self-consistent with spin–orbit coupling, with no atom moved.", "Coordinates of k are in the reciprocal axes of the conventional cell.", "The remaining notes are on the crystal's structure and ground state.", "The gap in r²SCAN+rVV10 is typically 20 to 30% too narrow, by our tests."], "structure": {"cell": {"a": 6.419}, "sites": [["Cs", "3c", 0, 0.5, 0.5], ["Te", "1a", 0, 0, 0], ["Cl", "1b", 0.5, 0.5, 0.5], ["O", "4e", 0.1647, 0.1647, 0.1647]], "relaxed_in": "r²SCAN+rVV10", "starting_structure": "a calculated one, made by putting other elements into a structure from the Materials Project or the Crystallography Open Database and relaxing it with the learned potential PET-OMat"}, "values": {"r²SCAN_gap_without_the_coupling_eV": 3.77, "r²SCAN_gap_with_the_coupling_eV": 3.76, "valence_top_at": "near k = (0.02, 0.02, 0)", "conduction_bottom_at": "Γ", "valence_spin_splitting_meV": 1, "conduction_spin_splitting_meV": 0, "conduction_spin_splitting_coefficient_α_eV_Å": "under 0.05"}, "ground_state": {"method": "r²SCAN+rVV10", "program": "dft", "energy_above_hull_meV_per_atom": 78, "magnetic_order": "none"}, "notes_on_the_results": {"notes": ["Without the coupling, the valence edge at Γ is a threefold level. With it, the second pair of levels there lies under 1 meV lower than the first, and the third 2.1 meV lower. The closest fit to one threefold level has a split-off energy of 2.1 meV. That doesn't count as a value, since without the coupling another level lies only 219 meV beyond it, and may be among those pairs.", "Without the coupling, the conduction edge isn't a threefold level that lies clear of the other bands, so it gets no split-off energy.", "Spins at the valence edge: the band's two branches lie 1.2 meV apart. The edge lies 0.029 Å⁻¹ from Γ, where time reversal makes them meet, and 1.2 meV higher than the band there. That is more than the splitting, so the edge has been moved by something else, and no linear coefficient describes it.", "Spins at the conduction edge: the band's two branches lie within 1 meV of each other. Near Γ they have no splitting that is linear in k, or one with a coefficient under 0.05 eV Å."]}, "run_times": {"this_property": ["r²SCAN single point, 2 runs (9 atoms): 8 s (32 k-points) and 18 s (128 k-points) on 4 vCPUs (Intel Xeon).", "r²SCAN single point with band energies, 2 runs (9 atoms, 32 k-points): 11 s (bands at 2 k-points) and 17 s (bands at 19 k-points) on 4 vCPUs (Intel Xeon).", "r²SCAN+SOC single point with band energies (9 atoms, 32 k-points, with a search for the band edges over many further k-points): 26 s on 16 vCPUs (Intel Xeon).", "Together these used 11 vCPU-minutes."]}}